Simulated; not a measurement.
{"formula": "Rh4Ir3Cu", "space_group": "C2/m", "property": "electric field gradients and quadrupole couplings", "method": {"name": "r²SCAN", "program": "dft", "known_error": "These runs use's own PAW data, which differ from the ground state's."}, "notes": ["The gradients are for atoms at rest. Vzz is the tensor's principal value of largest size. A coupling is the size of eQVzz/h, for the isotope's tabulated quadrupole moment Q (Stone, IAEA, INDC(NDS)-0833, 2021). A site's number counts its element's sites in the structure's order.", "Spin–orbit coupling is left out, which can move the gradients at and beside Ir. In our tests it moved some heavy elements' by next to nothing, and Bi's in Bi₂Se₃ by over half."], "caution": "Some of these results are doubtful; see the notes after them.", "structure": {"cell": {"a": 8.484, "b": 3.793, "c": 7.614, "beta": 116.83}, "sites": [["Rh", "4i", 0.2451, 0, 0.8699], ["Rh", "4i", 0.2537, 0, 0.379], ["Ir", "2a", 0, 0, 0], ["Ir", "4i", 0.4977, 0, 0.7537], ["Cu", "2c", 0, 0, 0.5]], "relaxed_in": "r²SCAN", "starting_structure": "a calculated one from the Alexandria database"}, "values": {"sites": {"Rh1": {"Vzz_1e21_V_per_m2": -1.3, "asymmetry": 0.79}, "Rh2": {"Vzz_1e21_V_per_m2": 1.0, "asymmetry": 0.81}, "Ir1": {"Vzz_1e21_V_per_m2": -3.61, "asymmetry": 0.89, "Vzz_axis": "at 46° to its shortest bond (to Ir)", "isotope": "191Ir", "quadrupole_coupling_size_MHz": 71.2, "highest_NQR_line_MHz": 40.0}, "Ir2": {"Vzz_1e21_V_per_m2": -2.85, "asymmetry": 0.12, "Vzz_axis": "at 41° to its shortest bond (to Rh)", "isotope": "191Ir", "quadrupole_coupling_size_MHz": 56.2, "highest_NQR_line_MHz": 28.2}, "Cu": {"Vzz_1e21_V_per_m2": -0.86, "asymmetry": 0.81, "isotope": "63Cu", "quadrupole_coupling_size_MHz": 4.6, "highest_NQR_line_MHz": 2.54}}}, "ground_state": {"method": "r²SCAN", "program": "dft", "energy_above_hull_meV_per_atom": 13, "magnetic_order": "none"}, "notes_on_the_results": {"notes": ["By Löwdin's projections in the DFT code, Ir1's d orbitals hold 7.82 electrons, and dxy + dx²−y² − (dxz + dyz)/2 − dz² is +0.02, with z along the axis of Vzz; Ir2's d orbitals hold 7.84 electrons, and dxy + dx²−y² − (dxz + dyz)/2 − dz² is +0.01, with z along the axis of Vzz. These counts move charge from anions to cations, so they compare only between sites with like neighbours, and to about 0.03 electron. A positive imbalance makes Vzz more positive, but uneven p orbitals, which aren't counted, often outweigh it.", "The gradient at Ir1 and Ir2 is less sure than the known error says.", "At Rh1, Rh2 and Cu, a coarser mesh of k-points may change the gradient by up to a quarter, or by 0.04 × 10²¹ V/m² where it is small.", "Where the asymmetry is near 1, Vzz's sign and axis say little."]}, "run_times": {"this_property": ["r²SCAN single point with electric field gradients (8 atoms, 3,888 k-points): 36 s on 16 vCPUs (Intel Xeon).", "r²SCAN single point with electric field gradients on a coarser k-mesh as a check (8 atoms, 1,920 k-points): 2.2 min on 4 vCPUs (Intel Xeon).", "r²SCAN single point (8 atoms, 882 k-points): 25 s on 16 vCPUs (AMD EPYC).", "Together these used 25 vCPU-minutes."]}}